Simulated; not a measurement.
{"material": "amorphous Hf₁O₁.₂₂N₀.₅₂ on monolayer WSe₂", "family": "amorphous insulators on monolayer channels", "design": {"channel": "WSe2", "host": "Hf", "guest": null, "share": 0.1, "nitrogen": 0.3}, "what": "one periodic stack of amorphous Hf₁O₁.₂₂N₀.₅₂ and monolayer WSe₂, with two interfaces", "formula": "Hf44W12H8N24O56Se24", "method": "A stack is periodic, with one perfect trigonal prismatic sheet of 12 formula units between the two faces of a film of the insulator. The film was melted and quenched alone by the learned potential PET-MAD, with every mass set to 25 u, and four hydrogens on each face, which extra anions balance (two H₂O in an oxide). Restraints kept it within 21 Å, the anions apart, and each hydrogen on an anion near its face. That potential, with D3's dispersion, laid the sheet on the film and set the stack's height. Then r²SCAN+rVV10 relaxed its atoms for up to about eight steps at Γ, and r²SCAN at one other k-point lined up the sheet and the film's middle by the potentials at their atoms. The insulator's edges are medians over 6 cells of the glass alone, which PET-MAD quenched and r²SCAN relaxed. They are from PBE0 with 1/ε∞ of exact exchange, in one snapshot of PET-MAD's zero-point and 300 K vibrations. The sheet is cut from the 2H crystal, as r²SCAN+rVV10 relaxes that. Its edges are the free sheet's in HSE06, each moved as spin–orbit coupling moves r²SCAN's. The code is our DFT code, but for the crystal, the spin–orbit shifts and the glass's ε∞, which are VASP's.", "check_against_measurements": {"summary": "This method failed its check, against 20 barriers for holes by photoemission on MoS₂ and WS₂ of one or more layers. A change of insulator was 1.31 eV off (root mean square), where 0.5 was allowed and predicting no change gives 1.28. The values were 1.0 eV off, and the worst, one each of TiO₂ and ZnO, 2.5 eV. Three changes of channel on silica were 0.95 eV off, against 0.57. Six conduction edges by internal photoemission were from 0.4 eV too low to 1.4 eV too high. These figures are from before hydrogen was tethered to the anions in the melt. The channel's gap, which the barrier for electrons subtracts, is unchecked, as are the density, the permittivity and the bonds.", "properties": {}}, "caveats": ["The barriers rest on the dipoles of the film's faces, which the potential and the assumed amount of hydrogen set, and the standard errors leave that out. The potential feels no long-range field, and nothing keeps a film unpolarised. So a stack's barriers are for the film's middle, between faces whose own can differ by 2 eV. An insulator that is grown on a sheet may meet it quite differently, and its screening of the sheet's gap isn't included.", "A stack has a gap if r²SCAN gives it over 0.3 eV at its one k-point. The others are averaged in, and the mean is unsound if they are the majority.", "By our own rule, a cell is partly crystallised if its cations' strongest Bragg peak is over half a perfect crystal's. Glassy ones have 0.15 to 0.4 of it, and some lie between.", "The hybrid's gaps of these glasses can miss those of real films by about 2 eV either way. Silica's is 9.9 eV against a measured 8.9 (Afanas'ev and Stesmans, 2000).", "The quick quench leaves defects in some films, such as molecules of water, or silicon with under four anions."], "this_stack": {"electron_barrier_ev": 0.86, "hole_barrier_ev": 1.686, "r2scan_gap_at_one_k_point_ev": 2.181}, "mean_of_all_stacks": {"electron_barrier_ev": 1.164, "hole_barrier_ev": 1.382, "percent_with_a_gap": 100.0}, "partly_crystallised": false, "strongest_bragg_peak_of_the_cations": 0.242, "closest_pair_across_without_hydrogen": {"atoms": "Se–O", "angstrom": 3.06}, "hydrogens_on_no_anion": 0, "oxygens_with_two_or_more_hydrogens": 0, "quench_ps": 13.8, "structure_from_learned_potential": {"lattice_angstrom": [[11.424, 0.0, 0.0], [-5.712, 9.894, 0.0], [0.0, 0.0, 24.564]], "sites_fractional": [["W", 0.1497, 0.6676, 0.0688], ["Se", 0.8162, 0.3327, 0.0019], ["Se", 0.8149, 0.3354, 0.1352], ["W", 0.3157, 1.0, 0.069], ["Se", 0.9837, 0.6681, 0.0006], ["Se", 0.9824, 0.6692, 0.1353], ["W", 0.1501, 0.1664, 0.0693], ["Se", 0.8151, 0.8342, 0.0015], ["Se", 0.817, 0.8329, 0.1374], ["W", 0.3158, 0.4993, 0.0697], ["Se", 0.982, 0.1658, 0.0018], ["Se", 0.9841, 0.166, 0.137], ["W", 0.4818, 0.8331, 0.0705], ["Se", 0.1493, 0.4993, 0.0018], ["Se", 0.1491, 0.5007, 0.1368], ["W", 0.4836, 0.3338, 0.0685], ["Se", 0.15, 0.0009, 0.0009], ["Se", 0.1496, 0.0001, 0.1369], ["W", 0.65, 0.6667, 0.0697], ["Se", 0.3158, 0.3335, 0.0013], ["Se", 0.318, 0.3331, 0.1363], ["W", 0.8165, 0.9996, 0.0703], ["Se", 0.4826, 0.6663, 0.0031], ["Se", 0.4825, 0.666, 0.1377], ["W", 0.648, 0.1671, 0.0698], ["Se", 0.3177, 0.8336, 0.0016], ["Se", 0.3142, 0.8331, 0.1371], ["W", 0.8156, 0.5019, 0.0681], ["Se", 0.4834, 0.1663, 0.001], ["Se", 0.4809, 0.167, 0.1368], ["W", 0.983, 0.8352, 0.0685], ["Se", 0.6492, 0.5011, 0.0006], ["Se", 0.6498, 0.4996, 0.1368], ["W", 0.983, 0.3329, 0.0696], ["Se", 0.6502, 0.001, 0.0034], ["Se", 0.6486, 0.0004, 0.1381], ["O", 0.4498, 0.8846, 0.2653], ["O", 0.9951, 0.832, 0.3733], ["O", 0.9471, 0.9704, 0.7174], ["Hf", 0.3351, 0.237, 0.7184], ["O", 0.0385, 0.8898, 0.799], ["Hf", 0.6191, 0.8519, 0.8166], ["O", 0.4238, 0.7027, 0.78], ["O", 0.4316, 0.2594, 0.6403], ["N", 0.8524, 0.4823, 0.3552], ["Hf", 0.8711, 0.7924, 0.7546], ["N", 0.3465, 0.9431, 0.3699], ["N", 0.7823, 0.2766, 0.8545], ["N", 0.9543, 0.2816, 0.3363], ["O", 0.8419, 0.1738, 0.6458], ["O", 0.0516, 0.1909, 0.5877], ["O", 0.0291, 0.2429, 0.8415], ["Hf", 0.9701, 0.1666, 0.2754], ["O", 0.8433, 0.7148, 0.2833], ["Hf", 0.6558, 0.9366, 0.5076], ["Hf", 0.4163, 0.9494, 0.4464], ["Hf", 0.5183, 0.6816, 0.4105], ["Hf", 0.6752, 0.2414, 0.4725], ["Hf", 0.2523, 0.3319, 0.5914], ["N", 0.6595, 0.1336, 0.3402], ["Hf", 0.7339, 0.1961, 0.5881], ["N", 0.7569, 0.2968, 0.7441], ["O", 0.9507, 0.7275, 0.6927], ["Hf", 0.9373, 0.3223, 0.8004], ["O", 0.3246, 0.9496, 0.6087], ["O", 0.6221, 0.294, 0.5582], ["Hf", 0.8415, 0.859, 0.327], ["Hf", 0.168, 0.9777, 0.3346], ["N", 0.7908, 0.8623, 0.5115], ["N", 0.4832, 0.8018, 0.4624], ["O", 0.2067, 0.032, 0.6923], ["Hf", 0.4926, 0.1659, 0.3404], ["N", 0.4255, 0.5379, 0.4696], ["O", 0.3247, 0.7315, 0.5683], ["O", 0.8749, 0.379, 0.5489], ["O", 0.6465, 0.0492, 0.4414], ["N", 0.9158, 0.1684, 0.7438], ["Hf", 0.6378, 0.035, 0.267], ["O", 0.086, 0.1993, 0.4846], ["O", 0.8235, 0.9262, 0.8196], ["Hf", 0.9768, 0.0218, 0.5421], ["O", 0.0787, 0.703, 0.5881], ["N", 0.179, 0.4568, 0.5609], ["O", 0.5774, 0.6358, 0.8549], ["N", 0.9278, 0.5034, 0.2469], ["O", 0.2684, 0.8323, 0.8109], ["O", 0.5492, 0.3599, 0.3506], ["Hf", 0.5968, 0.5202, 0.7943], ["N", 0.7059, 0.6916, 0.3918], ["Hf", 0.0081, 0.3209, 0.5069], ["O", 0.2029, 0.1557, 0.7804], ["O", 0.2377, 0.7714, 0.4735], ["O", 0.4429, 0.4887, 0.593], ["Hf", 0.6986, 0.503, 0.3885], ["Hf", 0.9849, 0.1254, 0.6684], ["O", 0.0576, 0.5229, 0.7778], ["O", 0.62, 0.0258, 0.7885], ["O", 0.1268, 0.4871, 0.4558], ["O", 0.6474, 0.6713, 0.6621], ["O", 0.567, 0.0704, 0.5327], ["O", 0.8261, 0.1272, 0.5336], ["O", 0.8582, 0.9709, 0.4033], ["Hf", 0.7976, 0.3285, 0.2871], ["N", 0.327, 0.6688, 0.6741], ["Hf", 0.9745, 0.6516, 0.3012], ["Hf", 0.1223, 0.8618, 0.6493], ["O", 0.5871, 0.8832, 0.6945], ["O", 0.7447, 0.453, 0.6513], ["Hf", 0.6192, 0.2215, 0.8056], ["O", 0.603, 0.2182, 0.2615], ["Hf", 0.3017, 0.6291, 0.4981], ["Hf", 0.2414, 0.6883, 0.7601], ["Hf", 0.5812, 0.4711, 0.6446], ["Hf", 0.1695, 0.5884, 0.6169], ["N", 0.3484, 0.2604, 0.5333], ["Hf", 0.4542, 0.8684, 0.6289], ["Hf", 0.3117, 0.7837, 0.3221], ["O", 0.6617, 0.7262, 0.7633], ["O", 0.0163, 0.5013, 0.6682], ["Hf", 0.2315, 0.962, 0.771], ["Hf", 0.0051, 0.444, 0.3865], ["O", 0.8297, 0.2006, 0.238], ["Hf", 0.426, 0.1394, 0.5739], ["O", 0.9382, 0.6911, 0.4908], ["Hf", 0.8007, 0.1153, 0.3841], ["O", 0.1256, 0.6194, 0.3449], ["O", 0.1962, 0.2694, 0.6716], ["N", 0.1642, 0.2901, 0.2493], ["O", 0.8765, 0.9497, 0.617], ["N", 0.5502, 0.8631, 0.8904], ["O", 0.5105, 0.1667, 0.4282], ["Hf", 0.7119, 0.1007, 0.714], ["Hf", 0.0019, 0.0869, 0.7974], ["O", 0.7866, 0.5816, 0.7698], ["N", 0.8663, 0.2906, 0.441], ["Hf", 0.1319, 0.835, 0.5201], ["Hf", 0.8734, 0.5036, 0.7112], ["Hf", 0.5138, 0.4585, 0.5159], ["Hf", 0.7162, 0.7781, 0.5925], ["N", 0.5904, 0.8507, 0.5815], ["N", 0.6834, 0.4405, 0.4691], ["O", 0.2607, 0.1338, 0.3874], ["O", 0.5668, 0.3558, 0.8289], ["O", 0.1576, 0.8235, 0.2865], ["O", 0.0287, 0.0225, 0.301], ["N", 0.6886, 0.583, 0.5658], ["Hf", 0.8142, 0.5262, 0.5352], ["Hf", 0.8809, 0.823, 0.4449], ["O", 0.2183, 0.8192, 0.7114], ["Hf", 0.2292, 0.1415, 0.4651], ["N", 0.4779, 0.4539, 0.7236], ["N", 0.7708, 0.9829, 0.2998], ["O", 0.4206, 0.1315, 0.7626], ["O", 0.3313, 0.1122, 0.2841], ["O", 0.4044, 0.6865, 0.3528], ["O", 0.5837, 0.0886, 0.6444], ["N", 0.0659, 0.9589, 0.4795], ["O", 0.3166, 0.0223, 0.5009], ["Hf", 0.4972, 0.6744, 0.7083], ["O", 0.0897, 0.9455, 0.5816], ["H", 0.206, 0.3865, 0.2358], ["H", 0.9707, 0.5104, 0.2101], ["H", 0.2387, 0.267, 0.2533], ["H", 0.3498, 0.0929, 0.248], ["H", 0.7943, 0.2686, 0.895], ["H", 0.5131, 0.9261, 0.8966], ["H", 0.5479, 0.6064, 0.8916], ["H", 0.5113, 0.7896, 0.9189]]}, "structure_after_r2scan": {"lattice_angstrom": [[11.424, 0.0, 0.0], [-5.712, 9.894, 0.0], [0.0, 0.0, 24.564]], "sites_fractional": [["W", 0.134, 0.6702, 0.0695], ["Se", 0.8003, 0.3361, 0.0021], ["Se", 0.7992, 0.3379, 0.1369], ["W", 0.3001, 0.0025, 0.0693], ["Se", 0.9681, 0.671, 0.0011], ["Se", 0.9674, 0.6727, 0.1369], ["W", 0.1355, 0.1701, 0.0692], ["Se", 0.7996, 0.8373, 0.0015], ["Se", 0.8015, 0.8363, 0.1383], ["W", 0.3002, 0.5018, 0.0701], ["Se", 0.9665, 0.1692, 0.0019], ["Se", 0.9697, 0.1687, 0.1374], ["W", 0.4663, 0.8363, 0.0707], ["Se", 0.1332, 0.502, 0.0021], ["Se", 0.1342, 0.5031, 0.1379], ["W", 0.4682, 0.3372, 0.0689], ["Se", 0.1344, 0.0036, 0.0009], ["Se", 0.1343, 0.0033, 0.1376], ["W", 0.6349, 0.67, 0.0702], ["Se", 0.3011, 0.3372, 0.001], ["Se", 0.3028, 0.336, 0.1371], ["W", 0.8007, 0.0028, 0.0705], ["Se", 0.4668, 0.6688, 0.0033], ["Se", 0.4672, 0.669, 0.1384], ["W", 0.6332, 0.1704, 0.0705], ["Se", 0.3012, 0.8359, 0.0016], ["Se", 0.2989, 0.8364, 0.1382], ["W", 0.801, 0.5046, 0.0692], ["Se", 0.4679, 0.1695, 0.0013], ["Se", 0.4652, 0.1699, 0.1376], ["W", 0.9674, 0.838, 0.069], ["Se", 0.6348, 0.5046, 0.0011], ["Se", 0.6344, 0.5027, 0.1379], ["W", 0.9666, 0.3356, 0.0703], ["Se", 0.6343, 0.0043, 0.0034], ["Se", 0.633, 0.0033, 0.1388], ["O", 0.4515, 0.8819, 0.2643], ["O", 0.9985, 0.8308, 0.3723], ["O", 0.9512, 0.9696, 0.7169], ["Hf", 0.3407, 0.2355, 0.7189], ["O", 0.0419, 0.8904, 0.7987], ["Hf", 0.62, 0.8489, 0.8154], ["O", 0.4243, 0.6995, 0.7785], ["O", 0.4359, 0.2591, 0.6401], ["N", 0.8552, 0.4807, 0.3549], ["Hf", 0.8732, 0.7929, 0.7549], ["N", 0.351, 0.9426, 0.3696], ["N", 0.7828, 0.2693, 0.8547], ["N", 0.9559, 0.2823, 0.3354], ["O", 0.849, 0.1734, 0.6456], ["O", 0.059, 0.1939, 0.5868], ["O", 0.0318, 0.2404, 0.8419], ["Hf", 0.9709, 0.1662, 0.2749], ["O", 0.8437, 0.7119, 0.2842], ["Hf", 0.6623, 0.9348, 0.5075], ["Hf", 0.4215, 0.9477, 0.4458], ["Hf", 0.5216, 0.68, 0.4097], ["Hf", 0.6794, 0.2389, 0.4729], ["Hf", 0.2601, 0.3319, 0.5918], ["N", 0.6615, 0.1337, 0.3409], ["Hf", 0.7404, 0.1956, 0.5883], ["N", 0.7619, 0.2945, 0.7448], ["O", 0.9536, 0.7274, 0.6929], ["Hf", 0.9399, 0.3189, 0.8006], ["O", 0.3306, 0.9498, 0.6093], ["O", 0.6272, 0.2923, 0.5582], ["Hf", 0.8431, 0.858, 0.3267], ["Hf", 0.1695, 0.9779, 0.3329], ["N", 0.7988, 0.8626, 0.512], ["N", 0.4887, 0.8001, 0.4621], ["O", 0.2097, 0.0311, 0.6916], ["Hf", 0.4924, 0.164, 0.3414], ["N", 0.4307, 0.5355, 0.4686], ["O", 0.3286, 0.7332, 0.5674], ["O", 0.8823, 0.3786, 0.5494], ["O", 0.6499, 0.0473, 0.4416], ["N", 0.9221, 0.1684, 0.7436], ["Hf", 0.6379, 0.0347, 0.2673], ["O", 0.0943, 0.2007, 0.4839], ["O", 0.8254, 0.9228, 0.8182], ["Hf", 0.9846, 0.0234, 0.5412], ["O", 0.0805, 0.7027, 0.5866], ["N", 0.1871, 0.4578, 0.5603], ["O", 0.5794, 0.6346, 0.8546], ["N", 0.9297, 0.5032, 0.2473], ["O", 0.2685, 0.8267, 0.8093], ["O", 0.5525, 0.3596, 0.3522], ["Hf", 0.6011, 0.5186, 0.795], ["N", 0.7101, 0.6911, 0.392], ["Hf", 0.0148, 0.3201, 0.5071], ["O", 0.2065, 0.154, 0.7799], ["O", 0.2427, 0.7703, 0.4726], ["O", 0.4511, 0.489, 0.5924], ["Hf", 0.7033, 0.5026, 0.3888], ["Hf", 0.9925, 0.1259, 0.6682], ["O", 0.0559, 0.5202, 0.7773], ["O", 0.6221, 0.0226, 0.7873], ["O", 0.1321, 0.4858, 0.4557], ["O", 0.655, 0.6706, 0.6623], ["O", 0.5742, 0.0687, 0.5335], ["O", 0.8323, 0.1268, 0.5333], ["O", 0.8599, 0.9684, 0.4032], ["Hf", 0.7981, 0.3271, 0.2874], ["N", 0.3331, 0.67, 0.6725], ["Hf", 0.9776, 0.6517, 0.3017], ["Hf", 0.1248, 0.8613, 0.6486], ["O", 0.5927, 0.8807, 0.6944], ["O", 0.7509, 0.45, 0.6531], ["Hf", 0.6224, 0.217, 0.8049], ["O", 0.6025, 0.2121, 0.2615], ["Hf", 0.3061, 0.6276, 0.4977], ["Hf", 0.2421, 0.6844, 0.758], ["Hf", 0.5894, 0.4704, 0.6444], ["Hf", 0.175, 0.5898, 0.6155], ["N", 0.355, 0.2601, 0.5329], ["Hf", 0.4609, 0.8675, 0.6285], ["Hf", 0.3133, 0.783, 0.3214], ["O", 0.663, 0.7236, 0.7631], ["O", 0.027, 0.5112, 0.6695], ["Hf", 0.2337, 0.9586, 0.7699], ["Hf", 0.0078, 0.4428, 0.3864], ["O", 0.8293, 0.1986, 0.2381], ["Hf", 0.4308, 0.1383, 0.5739], ["O", 0.9438, 0.6911, 0.4896], ["Hf", 0.803, 0.1139, 0.3839], ["O", 0.1285, 0.6186, 0.3447], ["O", 0.2029, 0.2699, 0.6716], ["N", 0.1679, 0.2938, 0.2527], ["O", 0.8867, 0.9498, 0.6166], ["N", 0.5467, 0.8573, 0.8888], ["O", 0.5143, 0.1656, 0.429], ["Hf", 0.7176, 0.0988, 0.7133], ["Hf", 0.0058, 0.085, 0.7977], ["O", 0.7919, 0.5823, 0.771], ["N", 0.8706, 0.2896, 0.4409], ["Hf", 0.1383, 0.836, 0.519], ["Hf", 0.8803, 0.5061, 0.713], ["Hf", 0.5202, 0.4583, 0.5156], ["Hf", 0.7253, 0.7783, 0.593], ["N", 0.5963, 0.8471, 0.5812], ["N", 0.6884, 0.44, 0.4695], ["O", 0.2693, 0.1331, 0.3859], ["O", 0.5686, 0.3519, 0.8271], ["O", 0.1599, 0.8234, 0.2864], ["O", 0.0294, 0.0212, 0.3], ["N", 0.6973, 0.5826, 0.5664], ["Hf", 0.8233, 0.5275, 0.5352], ["Hf", 0.8862, 0.8218, 0.4444], ["O", 0.2198, 0.8167, 0.7102], ["Hf", 0.2373, 0.1424, 0.4638], ["N", 0.4834, 0.4533, 0.7232], ["N", 0.7727, 0.9843, 0.3015], ["O", 0.4233, 0.1269, 0.762], ["O", 0.3346, 0.1128, 0.2838], ["O", 0.4074, 0.6869, 0.3528], ["O", 0.5914, 0.0878, 0.6449], ["N", 0.072, 0.96, 0.4781], ["O", 0.3219, 0.0217, 0.5003], ["Hf", 0.5007, 0.6703, 0.7077], ["O", 0.1001, 0.9494, 0.5803], ["H", 0.2108, 0.3949, 0.2465], ["H", 0.9752, 0.507, 0.2115], ["H", 0.2438, 0.2722, 0.2547], ["H", 0.3593, 0.1014, 0.2474], ["H", 0.7989, 0.2608, 0.8948], ["H", 0.5248, 0.9313, 0.8967], ["H", 0.5502, 0.6074, 0.8916], ["H", 0.4919, 0.7795, 0.9144]]}, "definitions": "The barrier for holes is the channel's valence edge less the insulator's, and that for electrons is the insulator's conduction edge less the channel's. By our own rule, the glass's valence edge passes over one filled level for every 20 anions, which in oxides usually puts it 0.2 to 0.7 eV under the highest, and with nitrogen can put it further. Its conduction edge passes over up to as many empty levels that are spread over fewer than ten atoms.", "run_times": ["r²SCAN and HSE06 on the channel in our DFT code, 2 runs (3 to 12 atoms): 24 to 45 s each on 16 vCPUs (AMD EPYC, Intel Xeon).", "melt, quench and vibrations of the glass with PET-MAD, 6 runs (104 atoms): 945 to 2,884 s each on 4 vCPUs (AMD EPYC, Intel Xeon).", "r²SCAN relaxation of the glass in our DFT code, 6 runs (104 atoms): 218 to 362 s each on 16 vCPUs (AMD EPYC, Intel Xeon).", "levels of the glass in our DFT code, once with HSE06 and twice with dielectric-dependent PBE0, 6 runs (104 atoms): 527 to 971 s each on 16 vCPUs (AMD EPYC, Intel Xeon).", "melt and quench of the film with PET-MAD, 16 runs (132 atoms): 1,892 to 2,523 s each on 4 vCPUs (AMD EPYC).", "relaxation of the sheet on the film with PET-MAD and D3, 16 runs (168 atoms): 308 to 618 s each on 4 vCPUs (AMD EPYC, Intel Xeon).", "r²SCAN+rVV10 relaxation of the stack in our DFT code, 16 runs (168 atoms): 92 to 351 s each on 16 vCPUs (AMD EPYC, Intel Xeon)."]}